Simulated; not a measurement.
{"formula": "Ti6CO2N3", "space_group": "C2/m", "property": "relaxed structure and formation energy", "method": {"name": "r²SCAN", "program": "dft", "known_error": "On compounds other than oxides and halides in our tests, it missed measured formation enthalpies by 0.06 eV per atom and volumes by 1.6% on average. Its competing phases and elements may have used any of our builds. Put on one zero, their energies agreed within 0.13 meV per atom in nine of ten, but about one magnetic run in fifty ended in another state."}, "notes": ["A learned potential took the relaxation's first steps, and DFT finished it. No distortion of lower symmetry was looked for, except any that an order of spins or orbitals brings, so the crystal may be unstable against one.", "The hull is built from a list of measured and predicted phases of these elements, in the same method. Most of those were relaxed by a learned potential and then loosely by DFT, which in a few left the potential's cell as it was.", "In our tests the cohesive energies of 22 transition metals missed by 0.4 eV per atom on average, and a compound carries its elements' errors in proportion.", "The states at the Fermi level are averaged over about 0.1 eV.", "A label such as Ti1 counts that element's sites, in the structure's order.", "The formation energy is relative to ω-Ti (lower in r²SCAN than its usual form), graphite, O₂ molecules and N₂ molecules.", "Our list of phases has no other structure of this formula, so none was compared."], "values": {"formation_energy_eV_per_atom": -2.082, "energy_above_hull_meV_per_atom": 14, "cohesive_energy_eV_per_atom": 6.73, "band_gap_eV": 0.0, "states_at_fermi_level_per_eV_per_atom": 0.45, "unenhanced_sommerfeld_coefficient_mJ_per_K2_per_mol_of_atoms": 1.07, "density_g_per_cm3": 5.32, "volume_Å3_per_atom": 9.71, "magnetic_order": "none", "dimensions_of_bonding": 3, "is_polar": false, "nearest_neighbours_Å": {"Ti–N": 2.05, "Ti–C": 2.1, "Ti–O": 2.21}, "neighbours": {"Ti1": "3 N (2 at 2.10 and 1 at 2.16 Å), 1 C at 2.10 Å and 2 O at 2.21 Å [TiN₃CO₂ octahedron, angles 87 to 95°]", "Ti2": "3 N (2 at 2.05 and 1 at 2.15 Å), 1 C at 2.11 Å and 2 O at 2.21 Å [TiN₃CO₂ octahedron, angles 86 to 95°]", "C": "6 Ti (2 at 2.10 and 4 at 2.11 Å)", "O": "6 Ti at 2.21 Å", "N1": "6 Ti (4 at 2.05 and 2 at 2.16 Å)", "N2": "6 Ti (2 at 2.05, 2 at 2.10 and 2 at 2.15 Å)"}, "shortest_distances_of_other_pairs_Å": {"Ti–Ti": 2.84}, "lowest_mixture_of_other_formulas": [{"formula": "Ti6C2ON3", "space_group": "C2/m", "share_of_atoms": 0.5, "formation_energy_eV_per_atom": -1.819, "structure_is_from": "Alexandria"}, {"formula": "TiN", "space_group": "Fm-3m", "share_of_atoms": 0.25, "formation_energy_eV_per_atom": -1.943, "structure_is_from": "the Materials Project"}, {"formula": "TiO", "space_group": "P-62m", "share_of_atoms": 0.25, "formation_energy_eV_per_atom": -2.804, "structure_is_from": "the Materials Project"}], "energy_above_that_mixture_meV_per_atom": 14}, "structure": {"cell": {"a": 5.226, "b": 9.082, "c": 5.205, "beta": 109.43}, "sites": [["Ti", "4i", 0.232, 0, 0.739], ["Ti", "8j", 0.2464, 0.1579, 0.2661], ["C", "2a", 0, 0, 0], ["O", "4g", 0, 0.3321, 0], ["N", "2d", 0, 0.5, 0.5], ["N", "4h", 0, 0.1701, 0.5]], "relaxed_in": "r²SCAN", "before_relaxation": {"source": "a calculated one from the Alexandria database", "space_group": "C2/m", "cell": {"a": 5.256, "b": 9.116, "c": 5.237, "beta": 109.48}, "sites": [["Ti", "4i", 0.2334, 0, 0.7383], ["Ti", "8j", 0.2463, 0.158, 0.2658], ["C", "2a", 0, 0, 0], ["O", "4g", 0, 0.3318, 0], ["N", "2d", 0, 0.5, 0.5], ["N", "4h", 0, 0.1697, 0.5]]}}, "notes_on_the_results": {"notes": ["Through its 1 C, 2 O and 3 N, each Ti shares edges with 12 Ti, and corners with 6 Ti (Ti–C/N/O–Ti 174 to 180°).", "No lower state came from starting with parallel or opposed spins."]}, "run_times": {"relaxation_and_ground_state": ["The learned potential PET-MAD, first guess at the structure, which DFT may not use (12 atoms): 12 s on 4 vCPUs (AMD EPYC).", "r²SCAN single point, 2 runs (12 atoms): 9 s (100 k-points, spin-polarised) and 12 s (288 k-points, light settings) on 4 vCPUs (AMD EPYC).", "r²SCAN single point, 9 runs: from 8 s (12 atoms, 288 k-points, spin-polarised, light settings) to 23 s (24 atoms, 144 k-points, spin-polarised, light settings) on 16 vCPUs (AMD EPYC), summing to 1.9 min.", "r²SCAN relaxation, 2 runs (12 atoms): 14 s (288 k-points, 6 steps) and 17 s (900 k-points, 4 steps) on 16 vCPUs (AMD EPYC).", "r²SCAN single point with band energies (12 atoms, 448 k-points, bands at 583 k-points): 15 s on 16 vCPUs (AMD EPYC).", "Together these used 46 vCPU-minutes."]}}